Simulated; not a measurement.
{"formula": "Co3ZnC", "space_group": "Pm-3m", "property": "pair of antisites", "of": {"defect": "Co and Zn on each other's sites", "charge": 0}, "method": {"name": "r²SCAN supercell, relaxed in a fixed cell", "program": "dft", "known_error": "It wasn't checked against measurement; in our tests larger cells changed it by up to 0.52 eV, and may change it by more where the two atoms aren't neighbours or leave their sites."}, "notes": ["Two nearby atoms of unlike elements, from among Co and Zn, were exchanged in an antiferromagnetic supercell of 80 atoms that repeats every 10.5 Å, and all atoms were relaxed in the fixed cell.", "The remaining notes are on the crystal's structure and ground state.", "r²SCAN puts the magnetic metals Cr, Fe and Co too low in energy beside many of their compounds, so one that has been made can seem unstable, most of all where that element is among its competing phases.", "r²SCAN can give a metal moments that are too large, or that the real one lacks, and can choose the wrong order."], "caution": "Some of these results are doubtful; see the notes after them.", "values": {"energy_to_exchange_two_nearby_atoms_eV": 1.56}, "structure": {"cell": {"a": 3.722}, "sites": [["Co", "3c", 0, 0.5, 0.5], ["Zn", "1a", 0, 0, 0], ["C", "1b", 0.5, 0.5, 0.5]], "relaxed_in": "r²SCAN", "starting_structure": "a calculated one from the Materials Project"}, "ground_state": {"method": "r²SCAN", "program": "dft", "energy_above_hull_meV_per_atom": 131, "magnetic_order": "antiferromagnetic", "kind_of_order_is_decided_in_this_method": false}, "notes_on_the_results": {"notes": ["Those differ slightly, which adds to the error of any difference between the runs, and can by itself fail a check.", "The cheapest pair is Co–Zn (2.62 Å), whose exchange takes 1.56 eV.", "The mean distance to the atoms that were nearest to each site goes from 1.86 to 1.96 Å with Zn on Co's site (2 C) and from 2.63 to 2.59 Å with Co on Zn's site (1 Zn and 11 Co, which end at 2.43 to 2.75 Å).", "The exchanged atoms' moments: Co +2.2 μB, against −1.0 on its own site. Each is counted in a sphere whose size follows the atom's shortest bond, so part of a change can come from that. It has a net moment of 5.70 μB.", "A learned potential (PET-OMat) gave DFT its first guesses, and found no other low minimum by pushing the atoms around this pair, leaving aside any in which it goes back. Also relaxed: Co–Zn (2.64 Å), 0.12 eV higher.", "The remaining notes are on the crystal's structure and ground state.", "Another structure of this formula, one from the Materials Project in space group Pm-3m, which starts out like the crystal and relaxes to a lower minimum, lies 9 meV per atom below the crystal.", "In its magnetic order, a distortion strains the crystal by up to 0.5%, which is averaged out in the structure that is given."]}, "run_times": {"this_property": ["The learned potential PET-OMat, relaxations of a supercell with an antisite pair (80 atoms, 2 defect positions): 39 s on 16 vCPUs (Intel Xeon).", "r²SCAN relaxation in a fixed cell, 3 runs (80 atoms, 3×3×3 k-mesh, spin-polarised): from 4.2 min (6 steps) to 15 min (8 steps) on 16 vCPUs, summing to 25 min.", "r²SCAN single point, 4 runs (spin-polarised): from 18 s (20 atoms, 864 k-points) to 67 min (80 atoms, 3×3×3 k-mesh) on 16 vCPUs, summing to 1.7 h.", "r²SCAN single point (20 atoms, 108 k-points, spin-polarised): 11 s on 4 vCPUs (AMD EPYC).", "r²SCAN single point (80 atoms, 6×6×6 k-mesh, spin-polarised): 22 min on 32 vCPUs (Intel Xeon).", "r²SCAN relaxation in a fixed cell, with its SCF unconverged (80 atoms, 3×3×3 k-mesh, spin-polarised): 91 min on 16 vCPUs (Intel Xeon).", "r²SCAN relaxation in a fixed cell (80 atoms, 3×3×3 k-mesh, spin-polarised, 7 steps): 2.4 h on 32 vCPUs (AMD EPYC).", "Together these used 149 vCPU-hours.", "Its runs, timed or not, include those on the perfect crystal."]}}